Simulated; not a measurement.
{"formula": "ScNbPt6", "space_group": "P4/mmm", "property": "electric field gradients and quadrupole couplings", "method": {"name": "r²SCAN", "program": "dft", "known_error": "These runs use's own PAW data, which differ from the ground state's."}, "notes": ["The gradients are for atoms at rest. Vzz is the tensor's principal value of largest size. A coupling is the size of eQVzz/h, for the isotope's tabulated quadrupole moment Q (Stone, IAEA, INDC(NDS)-0833, 2021). A site's number counts its element's sites in the structure's order.", "Spin–orbit coupling is left out, which can move the gradients at and beside Pt. In our tests it moved some heavy elements' by next to nothing, and Bi's in Bi₂Se₃ by over half."], "caution": "Some of these results are doubtful; see the notes after them.", "structure": {"cell": {"a": 3.974, "c": 7.97}, "sites": [["Sc", "1a", 0, 0, 0], ["Nb", "1b", 0, 0, 0.5], ["Pt", "1c", 0.5, 0.5, 0], ["Pt", "1d", 0.5, 0.5, 0.5], ["Pt", "4i", 0, 0.5, 0.2563]], "relaxed_in": "r²SCAN", "starting_structure": "a calculated one from the Alexandria database"}, "values": {"sites": {"Sc": {"Vzz_1e21_V_per_m2": 0.43, "asymmetry": 0.0, "isotope": "45Sc", "quadrupole_coupling_size_MHz": 2.28, "highest_NQR_line_MHz": 0.489}, "Nb": {"Vzz_1e21_V_per_m2": 0.32, "asymmetry": 0.0, "isotope": "93Nb", "quadrupole_coupling_size_MHz": 2.46, "highest_NQR_line_MHz": 0.41}, "Pt1": {"Vzz_1e21_V_per_m2": -11.1, "asymmetry": 0.0, "Vzz_axis": "along c"}, "Pt2": {"Vzz_1e21_V_per_m2": -7.22, "asymmetry": 0.0, "Vzz_axis": "along c"}, "Pt3": {"Vzz_1e21_V_per_m2": -9.74, "asymmetry": 0.02, "Vzz_axis": "at right angles to c"}}}, "ground_state": {"method": "r²SCAN", "program": "dft", "energy_above_hull_meV_per_atom": 1, "magnetic_order": "none"}, "notes_on_the_results": {"notes": ["By Löwdin's projections in the DFT code, Pt1's d orbitals hold 9.02 electrons, and dxy + dx²−y² − (dxz + dyz)/2 − dz² is +0.04, with z along the axis of Vzz; Pt2's d orbitals hold 8.94 electrons, and dxy + dx²−y² − (dxz + dyz)/2 − dz² is −0.07, with z along the axis of Vzz; Pt3's d orbitals hold 8.97 electrons, and dxy + dx²−y² − (dxz + dyz)/2 − dz² is −0.02, with z along the axis of Vzz. These counts move charge from anions to cations, so they compare only between sites with like neighbours, and to about 0.03 electron. A positive imbalance makes Vzz more positive, but uneven p orbitals, which aren't counted, often outweigh it.", "The gradient at Pt1, Pt2 and Pt3 is what is left of large parts that cancel.", "At Sc and Nb, a coarser mesh of k-points may change the gradient by up to a quarter, or by 0.04 × 10²¹ V/m² where it is small.", "We haven't compared a gradient at Pt1, Pt2 and Pt3 with measurement, so the known error doesn't cover it."]}, "run_times": {"this_property": ["r²SCAN single point with electric field gradients (8 atoms, 3,150 k-points): 47 s on 4 vCPUs (Intel Xeon).", "r²SCAN single point with electric field gradients on a coarser k-mesh as a check (8 atoms, 1,440 k-points): 73 s on 4 vCPUs (Intel Xeon).", "r²SCAN single point (8 atoms, 810 k-points): 24 s on 4 vCPUs (AMD EPYC).", "Together these used 9.6 vCPU-minutes."]}}